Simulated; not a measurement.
{"formula": "Li3Ca2TaS6", "space_group": "C2/m", "property": "spin–orbit splittings at the band edges", "method": {"name": "r²SCAN with spin–orbit coupling", "program": "dft", "known_error": "In our tests on 11 semiconductors with no atom heavier than tellurium, r²SCAN's split-off energies were typically 5% under the measured ones (in Carrier and Wei, arXiv:cond-mat/0403409), while its gaps are usually too narrow, and its spin splittings have had only one test against measurement (Sakano et al., arXiv:1205.3005)."}, "notes": ["The bands, and so the gap, were made self-consistent with spin–orbit coupling, with no atom moved.", "The crystal has an inversion, which with time reversal keeps every level twofold, so no band's spins are split.", "Coordinates of k are in the reciprocal axes of the conventional cell.", "The remaining notes are on the crystal's structure and ground state.", "The gap in r²SCAN is typically 20 to 30% too narrow, by our tests."], "values": {"r²SCAN_gap_without_the_coupling_eV": 1.69, "r²SCAN_gap_with_the_coupling_eV": 1.64, "valence_top_at": "Γ", "conduction_bottom_at": "zone-boundary point k = (0.5, 0.5, −0.5)", "valence_spin_splitting_meV": 0, "valence_spin_splitting_coefficient_α_eV_Å": 0, "conduction_spin_splitting_meV": 0, "conduction_spin_splitting_coefficient_α_eV_Å": 0}, "structure": {"cell": {"a": 6.652, "b": 11.699, "c": 6.415, "beta": 109.27}, "sites": [["Li", "2a", 0, 0, 0], ["Li", "4g", 0, 0.3588, 0], ["Ca", "4h", 0, 0.1696, 0.5], ["Ta", "2d", 0, 0.5, 0.5], ["S", "4i", 0.2715, 0, 0.7357], ["S", "8j", 0.2261, 0.3522, 0.7452]], "relaxed_in": "r²SCAN", "starting_structure": "a calculated one from the Alexandria database"}, "ground_state": {"method": "r²SCAN", "program": "dft", "energy_above_hull_meV_per_atom": 40, "magnetic_order": "none"}, "notes_on_the_results": {"notes": ["Without the coupling, the valence edge at Γ has three levels within 146 meV. With it, the second pair of levels there lies 85 meV lower than the first, and the third 221 meV lower. The closest fit to one threefold level has a split-off energy of 146 meV. That doesn't count as a value, since without the coupling another level lies 526 meV lower, and the coupling here may be strong enough to mingle the two.", "Without the coupling, the conduction edge isn't a threefold level that lies clear of the other bands, so it gets no split-off energy."]}, "run_times": {"this_property": ["r²SCAN+SOC single point with band energies (12 atoms, 36 k-points, with a search for the band edges over many further k-points): 15 s on 16 vCPUs (Intel Xeon)."]}}